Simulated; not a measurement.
{"property": "formation energy and charge levels of a defect in a 2D semiconductor or insulator", "host": "monolayer GaS (GaSe type)", "formula": "GaS", "defect": "In on a site of Ga beside a vacancy on a site of S", "symbol": "In_Ga–v_S", "series": ["Atoms on a site of Ga, beside a vacancy on a site of S, in monolayer GaS, with what is put in changing", "Monolayers with In on the site of a cation beside a vacancy on the site of an anion, with the host changing"], "method": "Plane-wave PAW DFT in our DFT code, on a free-standing monolayer that repeats only in its plane, with no symmetry and no vibrations. r²SCAN+rVV10 made 66 rough relaxations in a cell of 48 sites at one k-point, from different sites, remade bonds, random moves and net spins, and from the lowest neutral shapes among 120 relaxations in a learned potential. The search had no starts from the learned potential PET-MAD. In 3,051 other cases its starts gave a neutral form over 0.1 eV (4% of a typical gap) below the other first starts' in 1.0%, and such a form of another defect in 2.4%. That test covered only neutral states. r²SCAN+rVV10 relaxed the lowest few at each charge in the main cell of 144 sites at Γ, and HSE06, which has no dispersion here, relaxed the lowest few of those, and each charge's shape at the next. r²SCAN+rVV10 also tried HSE06's lowest. rev-vdW-DF2 relaxed only r²SCAN+rVV10's lowest, or failing that HSE06's. Each of these three functionals has its own lattice, which is held. Forces were brought under 0.025 eV/Å. The charges from −2 to +2 were tried. The screened hybrid is a single point on HSE06's structure. It is r²SCAN with a share of exact exchange that follows the sheet's calculated screening, from 15% at short range to 100% at long range. Spin–orbit coupling is only in the values that name it, which are single points with any moment along the normal. Each listed charge's lowest state in the main cell was tested by our DFT code's search for lower electronic states. A charged cell is corrected to a lone defect by our own form of the dielectric-slab correction (after Komsa and others, Phys. Rev. X 4, 031044), with r²SCAN+rVV10's static polarisabilities and the far atoms' potentials.", "lab_check_and_known_error": "This kind missed its lab check for levels, sites and ionisation energies, and passed it for the type of doping. The levels were measured by tunnelling in Mo and W dichalcogenides on substrates, while these sheets are free, and are themselves uncertain by 0.1 to 0.35 eV. With spin–orbit shifts added, HSE06's one-electron levels missed 21 measured depths by 0.30 eV on average (14% of the gap, against a mark of 10%), mostly by being shallower, and ordered 87% of clearly different pairs rightly. Its charge transition levels missed 12 by 0.29 eV (15%), the screened hybrid's by 0.27 (14%), and both ordered only 55% rightly. HSE06 had the measured type of doping in 24 of 26 cases, and the site, shape or spin in 10 of 14, some of them measured on thicker crystals, and two hosts' ionisation energies missed by 3% on average. Before doubtful measurements were set aside those were 25 of 29, 10 of 15 and, for three hosts, 6%. No formation energy was checked against a measurement. In r²SCAN+rVV10, and mostly in Mo and W dichalcogenides, a cell about twice as large moved formation energies and levels by 0.02 eV on average (under 1% of the mean energy or gap), though a shallow carrier's can move by 0.2. In that functional VASP repeated 49 formation energies to 0.02 eV on average (0.7% of their mean size), and 99 levels to under 0.01 eV (0.3% of the gap). In 59 cases from across this kind, a search with three times the starts found an HSE06 state that was over 0.1 eV lower (4% of a typical gap) at 10 of 195 charges, by up to 0.85 eV, though at none in a Mo or W dichalcogenide.", "definitions": "A defect counts as named while its guests stay near their sites and no other atom leaves its own by most of a bond. Other defects of the same atoms, such as swaps, weren't searched in full. Charge transition levels are thermodynamic, between the lowest shapes and spins found at each charge, and include the weakly screened energy of charging a sheet in vacuum. Of the band gaps, only the screened hybrid's and G₀W₀'s have that energy too, so a level just beyond another method's edge (a negative depth) can be inside a free sheet's gap. The screened hybrid's depths can be a few tenths of an eV too large, as its gap is mostly wider than G₀W₀'s and lacks spin–orbit coupling. A substrate or a dielectric would narrow the gap, and make donors and acceptors shallower. A carrier spreads over the cell if its mean weight on the outer half of the atoms is over 60% of that on all. A charge that is only such a carrier isn't counted, and a method that doesn't hold a charge has no value for its levels. A defect that is positive at mid-gap acts as a donor, and one that is negative as an acceptor, while a neutral one may still be a deep trap. There two charges are given where a level lies within 0.1 eV, and a neutral defect's spread carrier counts as given up. The screening length is 2π times the in-plane polarisability. One-electron levels are Kohn–Sham eigenvalues above that method's valence band, aligned by the far atoms with no charge correction. They're among the ten bands on either side of the last filled one, less those that spread over the cell. Without spin or spin–orbit coupling each holds two electrons. HSE06's solid reservoirs have r²SCAN+rVV10's cells, which are scaled to its own minimum unless they hold layers, chains or molecules. In a limit that is rich in one of the host's elements, the monolayer sets the other's, and no further compound is considered. A method in which the monolayer is unstable against its elements has no such limits. Heights count from the bent sheet, and nearest atoms are in Å from the defect's middle, with z along the normal. Moments are Hirshfeld's. A small v is a vacancy.", "notes": ["In the screened hybrid the charge +2 isn't listed as stable, since it's the lowest only at Fermi levels where the perfect sheet itself traps carriers, or within 0.05 eV of those."], "host_values": {"lattice_constants_Å": {"HSE06": [3.598], "r²SCAN+rVV10": [3.577], "rev-vdW-DF2": [3.61]}, "bonds_in_HSE06_Å": {"Ga–S": [2.33], "Ga–Ga": [2.46]}, "band_gap_eV": {"HSE06": 3.24, "screened hybrid": 4.29, "r²SCAN+rVV10": 2.81, "rev-vdW-DF2": 2.43, "r²SCAN+rVV10 with spin–orbit coupling": 2.8, "G₀W₀ from r²SCAN, on HSE06's structure": 4.25}, "valence_band_from_the_vacuum_eV": {"HSE06": -6.78, "screened hybrid": -7.34, "r²SCAN+rVV10": -6.49, "rev-vdW-DF2": -6.45, "r²SCAN+rVV10 with spin–orbit coupling": -6.49}, "static_screening_length_in_r²SCAN+rVV10_Å": 32.8, "carriers_trapped_by_the_perfect_sheet": {"about": "In the same cells and methods, the sheet with no defect was searched for a pair of holes or of electrons that traps itself, from joined atoms and broken bonds, and in HSE06 for a single carrier, from a few distortions. A positive depth means that they are lower trapped than in the band, and a negative one that the state is metastable. No barrier to trapping was calculated, and none of this was checked against a measurement.", "states": [{"carriers": "two electrons", "structure_in_HSE06": "Of the host's atoms, these have drawn together: Ga–Ga from 4.36 to 2.71 Å. Of the host's atoms, these have drawn apart: Ga–S from 2.33 to 3.26 Å and Ga–S from 2.33 to 3.27 Å.", "transition": "(0/-2)", "below_the_conduction_band_eV": {"HSE06": -0.64, "screened hybrid": -0.13, "r²SCAN+rVV10": -0.77}}, {"carriers": "a hole", "structure_in_HSE06": "No bond is made or broken. The largest moment is 0.12 μB, on Ga.", "transition": "(+1/0)", "above_the_valence_band_eV": {"HSE06": -0.27, "screened hybrid": 0.25}}, {"carriers": "two holes", "structure_in_HSE06": "Of the host's atoms, these have drawn apart: Ga–Ga from 2.46 to 4.32 Å.", "transition": "(+2/0)", "above_the_valence_band_eV": {"HSE06": -0.43, "screened hybrid": 0.01, "r²SCAN+rVV10": -0.83}}]}, "formation_energy_eV_per_formula_unit": {"HSE06": -1.55, "r²SCAN+rVV10": -1.46, "rev-vdW-DF2": -1.28}}, "formation_energy_when_neutral_eV": {"from solid In (I4/mmm), solid Ga (Cmce) and α-S": {"HSE06": 2.99, "r²SCAN+rVV10": 2.9, "rev-vdW-DF2": 2.64}, "on the two limits": "They are lower bounds, since a guest's own compounds with the host's elements may form first, which can raise them by several eV.", "Ga-rich, with In from solid In (I4/mmm)": {"HSE06": 1.44, "r²SCAN+rVV10": 1.44, "rev-vdW-DF2": 1.36}, "S-rich, with In from solid In (I4/mmm)": {"HSE06": 1.44, "r²SCAN+rVV10": 1.44, "rev-vdW-DF2": 1.36}}, "energy_to_part_it_into_its_two_neutral_defects_eV": {"HSE06": 0.42, "r²SCAN+rVV10": 0.43, "rev-vdW-DF2": 0.38}, "charge_with_the_Fermi_level_at_mid_gap": {"HSE06": "0", "screened hybrid": "0", "r²SCAN+rVV10": "0", "rev-vdW-DF2": "0"}, "charges_stable_within_the_gap": {"HSE06": [1, 0, -1], "screened hybrid": [1, 0, -1, -2]}, "charge_transition_levels": [{"transition": "(+2/+1)", "from_the_vacuum_eV": {"HSE06": -7.01, "screened hybrid": -7.14, "r²SCAN+rVV10": -7.21, "rev-vdW-DF2": -7.2, "r²SCAN+rVV10 with spin–orbit coupling": -7.21}, "above_the_valence_band_eV": {"HSE06": -0.24, "screened hybrid": 0.2, "r²SCAN+rVV10": -0.71, "rev-vdW-DF2": -0.76, "r²SCAN+rVV10 with spin–orbit coupling": -0.71}, "below_the_conduction_band_eV": {"HSE06": 3.48, "screened hybrid": 4.09, "r²SCAN+rVV10": 3.52, "rev-vdW-DF2": 3.19, "r²SCAN+rVV10 with spin–orbit coupling": 3.52}, "notes_on_the_results": {"caution": ["In HSE06 and the screened hybrid the perfect sheet's own level for trapped holes is deeper than this one or within 0.2 eV of it, so in this step the defect holds them little better, if at all."]}}, {"transition": "(+1/0)", "from_the_vacuum_eV": {"HSE06": -6.39, "screened hybrid": -6.44, "r²SCAN+rVV10": -6.43, "rev-vdW-DF2": -6.46, "r²SCAN+rVV10 with spin–orbit coupling": -6.43}, "above_the_valence_band_eV": {"HSE06": 0.38, "screened hybrid": 0.9, "r²SCAN+rVV10": 0.06, "rev-vdW-DF2": -0.01, "r²SCAN+rVV10 with spin–orbit coupling": 0.06}, "below_the_conduction_band_eV": {"HSE06": 2.85, "screened hybrid": 3.39, "r²SCAN+rVV10": 2.74, "rev-vdW-DF2": 2.44, "r²SCAN+rVV10 with spin–orbit coupling": 2.74}}, {"transition": "(0/-1)", "from_the_vacuum_eV": {"HSE06": -4.22, "screened hybrid": -4.32, "r²SCAN+rVV10": -4.26, "rev-vdW-DF2": -4.4, "r²SCAN+rVV10 with spin–orbit coupling": -4.26}, "above_the_valence_band_eV": {"HSE06": 2.56, "screened hybrid": 3.01, "r²SCAN+rVV10": 2.23, "rev-vdW-DF2": 2.05, "r²SCAN+rVV10 with spin–orbit coupling": 2.23}, "below_the_conduction_band_eV": {"HSE06": 0.68, "screened hybrid": 1.28, "r²SCAN+rVV10": 0.58, "rev-vdW-DF2": 0.38, "r²SCAN+rVV10 with spin–orbit coupling": 0.58}}, {"transition": "(-1/-2)", "from_the_vacuum_eV": {"HSE06": -3.33, "screened hybrid": -3.35, "r²SCAN+rVV10": -3.3, "rev-vdW-DF2": -3.57, "r²SCAN+rVV10 with spin–orbit coupling": -3.3}, "above_the_valence_band_eV": {"HSE06": 3.44, "screened hybrid": 3.99, "r²SCAN+rVV10": 3.19, "rev-vdW-DF2": 2.88, "r²SCAN+rVV10 with spin–orbit coupling": 3.19}, "below_the_conduction_band_eV": {"HSE06": -0.21, "screened hybrid": 0.3, "r²SCAN+rVV10": -0.38, "rev-vdW-DF2": -0.45, "r²SCAN+rVV10 with spin–orbit coupling": -0.38}}], "agreement_of_the_methods": "HSE06, r²SCAN+rVV10 and rev-vdW-DF2 agree on the sign of the formation energy from the elements, and span 0.35 eV, or 12% of the largest. HSE06, screened hybrid, r²SCAN+rVV10 and rev-vdW-DF2 agree on its charge at mid-gap. From the vacuum, the 4 functionals' (+2/+1) levels span 0.20 eV, or 6% of HSE06's gap. From the vacuum, the 4 functionals' (+1/0) levels span 0.07 eV, or 2% of HSE06's gap. From the vacuum, the 4 functionals' (0/-1) levels span 0.18 eV, or 6% of HSE06's gap. From the vacuum, the 4 functionals' (-1/-2) levels span 0.27 eV, or 8% of HSE06's gap.", "states": [{"charge": 2, "method": "HSE06", "net_spin_μB": 0, "structure": "One In lies 0.12 Å inwards and 0.27 Å sideways from a site of Ga, with 2 S at 2.46 Å and 1 Ga at 2.63 Å. A site of S is empty, and around it Ga–Ga is 4.32 Å, against 3.60 Å in the perfect sheet. The two sites are 2.34 Å apart.", "Bader_charges_e": ["In +0.76"], "one_electron_levels_in_the_gap_eV": {"HSE06": ["1.44: empty, 54% on Ga, 25% on S, 20% on In", "2.57: empty, 69% on Ga, 28% on S", "2.71: empty, 49% on Ga, 29% on S, 22% on In", "3.03: empty, 48% on Ga, 44% on S, 7% on In"], "r²SCAN+rVV10 with spin–orbit coupling": ["0.87 (×2): empty", "2.07 (×2): empty", "2.24 (×2): empty", "2.60 (×2): empty", "2.77 (×2): empty"]}, "charge_correction_eV": 3.1, "nearest_atoms": ["In 0.00 -1.18 1.06", "S 1.90 -1.97 2.40", "S -1.90 -1.97 2.40", "Ga 0.00 -0.89 -1.56", "Ga 2.16 2.41 1.00", "Ga -2.16 2.41 1.00", "Ga -1.83 -4.06 1.27", "Ga 1.83 -4.06 1.27", "S -1.79 4.26 2.25", "S 1.79 4.26 2.25", "S 3.58 1.19 2.27", "S -3.58 1.19 2.27"]}, {"charge": 1, "method": "HSE06", "net_spin_μB": 1, "structure": "One In lies 0.31 Å sideways from a site of Ga, with 2 S at 2.53 Å and 1 Ga at 2.67 Å. A site of S is empty, and around it Ga–Ga is 3.76 Å, against 3.60 Å in the perfect sheet. The two sites are 2.33 Å apart.", "largest_moments_μB": ["In 0.23", "Ga 0.13", "Ga 0.12", "Ga 0.10"], "Bader_charges_e": ["In +0.61"], "one_electron_levels_in_the_gap_eV": {"HSE06": ["0.35: up, filled, 45% on Ga, 37% on S, 19% on In", "2.39: up, empty, 62% on Ga, 30% on S, 8% on In", "2.79: up, empty, 50% on Ga, 32% on S, 18% on In", "1.16: down, empty, 50% on Ga, 30% on S, 20% on In", "2.66: down, empty, 61% on Ga, 30% on S, 9% on In", "3.02: down, empty, 52% on Ga, 34% on S, 14% on In"], "r²SCAN+rVV10 with spin–orbit coupling": ["0.14: filled", "0.61: empty", "1.87: empty", "2.05: empty", "2.38: empty", "2.52: empty"]}, "charge_correction_eV": 0.79, "nearest_atoms": ["In 0.00 -0.88 1.18", "S -1.84 -2.19 2.32", "S 1.84 -2.19 2.32", "Ga 1.88 1.94 1.04", "Ga -1.88 1.94 1.04", "Ga 0.00 -1.16 -1.48", "S 1.77 3.91 2.22", "S -1.77 3.91 2.22", "S 3.55 0.89 2.23", "S -3.55 0.89 2.23", "Ga 1.80 -4.28 1.25", "Ga -1.80 -4.28 1.25"]}, {"charge": 0, "method": "HSE06", "net_spin_μB": 0, "structure": "One In lies 0.06 Å outwards and 0.46 Å sideways from a site of Ga, with 2 S at 2.57 Å and 3 Ga at 2.64 and 3.05 (×2) Å. A site of S is empty, and around it Ga–Ga is 3.28 Å, against 3.60 Å in the perfect sheet. The two sites are 2.34 Å apart.", "Bader_charges_e": ["In +0.60"], "one_electron_levels_in_the_gap_eV": {"HSE06": ["0.46: filled, 46% on Ga, 39% on S, 14% on In", "2.58: empty, 58% on Ga, 32% on S, 10% on In", "2.97: empty, 51% on Ga, 34% on S, 15% on In"], "r²SCAN+rVV10 with spin–orbit coupling": ["0.35 (×2): filled", "2.10 (×2): empty", "2.53 (×2): empty"]}, "nearest_atoms": ["In 0.00 -0.81 1.22", "Ga 1.64 1.76 1.11", "Ga -1.64 1.76 1.11", "S 1.82 -2.25 2.32", "S -1.82 -2.25 2.32", "Ga 0.00 -1.22 -1.39", "S 1.75 3.82 2.22", "S -1.75 3.82 2.22", "S 3.49 0.82 2.21", "S -3.50 0.82 2.21", "Ga -1.78 -4.31 1.24", "Ga 1.78 -4.31 1.24", "Ga 3.60 -1.29 1.21", "Ga -3.60 -1.29 1.21"]}, {"charge": -1, "method": "HSE06", "net_spin_μB": 1, "structure": "One In lies 0.10 Å outwards and 0.70 Å sideways from a site of Ga, with 3 Ga at 2.64 and 2.83 (×2) Å and 2 S at 2.68 Å. A site of S is empty, and around it Ga–Ga is 3.51 Å, against 3.60 Å in the perfect sheet. The two sites are 2.34 Å apart.", "largest_moments_μB": ["Ga 0.18", "Ga 0.18", "In 0.12", "Ga 0.06", "Ga 0.06"], "Bader_charges_e": ["In +0.58"], "one_electron_levels_in_the_gap_eV": {"HSE06": ["0.06: up, filled, 65% on S, 35% on Ga", "0.12: up, filled, 63% on S, 35% on Ga", "0.56: up, filled, 43% on Ga, 42% on S, 15% on In", "1.82: up, filled, 56% on Ga, 32% on S, 12% on In", "0.07: down, filled, 65% on S, 35% on Ga", "0.16: down, filled, 62% on S, 34% on Ga", "0.72: down, filled, 45% on Ga, 38% on S, 18% on In", "2.66: down, empty, 57% on Ga, 31% on S, 12% on In"], "r²SCAN+rVV10 with spin–orbit coupling": ["0.07 (×2): filled", "0.12: filled", "0.15: filled", "0.51: filled", "0.61: filled", "1.67: filled", "2.24: empty"]}, "charge_correction_eV": 0.77, "nearest_atoms": ["In 0.00 -0.69 1.31", "Ga 1.76 1.53 1.17", "Ga -1.76 1.53 1.17", "S 1.83 -2.34 2.37", "S -1.83 -2.34 2.37", "Ga 0.00 -1.29 -1.26", "S -1.77 3.67 2.23", "S 1.77 3.67 2.23", "Ga -1.78 -4.38 1.29", "Ga 1.78 -4.38 1.29", "Ga 3.60 -1.40 1.26", "Ga -3.60 -1.40 1.26"]}, {"charge": -2, "method": "HSE06", "net_spin_μB": 0, "structure": "One In lies 0.11 Å outwards and 0.90 Å sideways from a site of Ga, with 3 Ga at 2.63 and 2.68 (×2) Å and 2 S at 2.83 Å. A site of S is empty, and around it Ga–Ga is 3.66 Å, against 3.60 Å in the perfect sheet. The two sites are 2.34 Å apart.", "Bader_charges_e": ["In +0.54"], "one_electron_levels_in_the_gap_eV": {"HSE06": ["0.04 (×2): filled, 62% on S, 37% on Ga", "0.16: filled, 65% on S, 35% on Ga", "0.30: filled, 60% on S, 36% on Ga", "0.85: filled, 43% on Ga, 40% on S, 17% on In", "1.99: filled, 55% on Ga, 32% on S, 13% on In"], "r²SCAN+rVV10 with spin–orbit coupling": ["0.03 (×4): filled", "0.16 (×2): filled", "0.30 (×2): filled", "0.79 (×2): filled", "1.89 (×2): filled"]}, "charge_correction_eV": 3.1, "nearest_atoms": ["In 0.00 -0.59 1.37", "Ga 1.83 1.36 1.24", "Ga -1.83 1.36 1.24", "Ga 0.00 -1.32 -1.16", "S 1.85 -2.45 2.44", "S -1.85 -2.45 2.45", "Ga 1.79 -4.45 1.34", "Ga -1.79 -4.45 1.34", "S -1.78 3.57 2.25", "S 1.78 3.57 2.25", "Ga 3.58 -1.49 1.31", "Ga -3.58 -1.49 1.31"]}], "run_times": ["r²SCAN+rVV10 single point in our DFT code (48 atoms): 14 s on 4 vCPUs (AMD EPYC).", "r²SCAN+rVV10 rough relaxations of the search, up to eight in turn, in our DFT code, 15 runs (47 atoms): 38 to 666 s each on 4 vCPUs (AMD EPYC 9755).", "relaxations with a learned potential, and not DFT (47 atoms): 5 s on one shared H100.", "r²SCAN+rVV10 single point in our DFT code, 7 runs (143 to 144 atoms): 38 to 194 s each on 16 vCPUs (AMD EPYC, AMD EPYC 9755, Intel Xeon 6975P-C).", "r²SCAN+rVV10 relaxation in our DFT code, 6 runs (143 atoms): 121 to 414 s each on 16 vCPUs (AMD EPYC 9755, Intel Xeon 6975P-C).", "HSE06 single point in our DFT code (144 atoms): 14 s on one H200.", "HSE06 relaxation in our DFT code, 13 runs (143 atoms): 13 to 37 s each on one H100.", "HSE06 search for a lower electronic state in our DFT code, 5 runs (143 atoms): 30 to 54 s each on one H100.", "r²SCAN+rVV10 search for a lower electronic state in our DFT code, 5 runs (143 atoms): 269 to 518 s each on 16 vCPUs (AMD EPYC 9755, Intel Xeon 6975P-C).", "screened hybrid single point in our DFT code (144 atoms): 35 s on one H200.", "screened hybrid single point with a search for a lower electronic state in our DFT code, 5 runs (143 atoms): 44 to 105 s each on one H100.", "rev-vdW-DF2 single point in our DFT code (144 atoms): 43 s on 16 vCPUs (AMD EPYC).", "rev-vdW-DF2 relaxation with a search for a lower electronic state in our DFT code, 5 runs (143 atoms): 115 to 422 s each on 16 vCPUs (AMD EPYC 9755, Intel Xeon 6975P-C).", "r²SCAN+rVV10 spin–orbit single point in our DFT code (144 atoms): 12 s on one H200.", "r²SCAN+rVV10 spin–orbit single point with a search for a lower electronic state in our DFT code, 5 runs (143 atoms): 14 to 47 s each on one H100."]}